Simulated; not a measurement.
{"formula": "Zr3N4", "space_group": "Pnma", "property": "point defect", "of": {"defect": "Ta on Zr's site", "site": ["Zr", "4c", 0.0691, 0.25, 0.1249]}, "method": {"name": "r²SCAN supercell at one k-point, searched from several starting structures in PBEsol, relaxed in VASP, given its energies by single points in our DFT code, corrected for its size, and set against HSE06's band edges", "program": "VASP 6.6.1 for the supercells' structures, with our DFT code for their energies, our DFT code for the band edges and the permittivity, and pydefect 0.10.1 for the correction", "known_error": "Twenty donors' levels were 0.15 eV from measured ones on average, but the seven deeper than 0.1 eV were 0.4 off and the worst 1.4; formation energies were 0.5 eV off for Schottky and Frenkel pairs, nearly all in halides, and a like calculation of neutral oxygen vacancies was 0.8 eV off. All those tests but the oxygen vacancies' had VASP's energies for the supercells, and not our DFT code's. The cells weren't relaxed again in our DFT code, which would usually change the energies only slightly."}, "notes": ["Only the nearest neighbours are listed, so longer bonds may be left out.", "The remaining notes are on the crystal's structure and ground state.", "The gap in r²SCAN is typically 20 to 30% too narrow, by our tests."], "caution": "Some of these results are doubtful; see the notes after them.", "structure": {"cell": {"a": 9.797, "b": 3.282, "c": 10.817}, "sites": [["Zr", "4c", 0.0691, 0.25, 0.1249], ["Zr", "4c", 0.1069, 0.25, 0.5935], ["Zr", "4c", 0.2308, 0.25, 0.8529], ["N", "4c", 0.006, 0.25, 0.7745], ["N", "4c", 0.2624, 0.25, 0.2151], ["N", "4c", 0.3567, 0.25, 0.4819], ["N", "4c", 0.397, 0.25, 0.9723]], "relaxed_in": "r²SCAN", "starting_structure": "a calculated one from the Materials Project"}, "values": {"host_band_gap_eV": 1.98, "stable_charges": [1, 0], "further_charges_may_be_stable": true, "transition_levels": [{"charges": "+1/0", "above_valence_band_eV": 1.98, "below_conduction_band_eV": 0.01, "kind": "shallow donor"}], "formation_energy_with_fermi_level_at_valence_band_top_eV": {"+1": -1.62, "0": 0.36}, "formation_energy_with_fermi_level_in_mid_gap_eV": -0.63, "growth_for_these_energies": {"chemical_potentials_from_elements_at_0_K_eV": {"Ta": -2.08, "Zr": -3.16}, "in_equilibrium_with": ["solid Zr₄N₅ from OQMD", "solid Ta₃N₅ from the Materials Project"]}}, "ground_state": {"method": "r²SCAN", "program": "our DFT code", "energy_above_hull_meV_per_atom": 0, "magnetic_order": "none"}, "notes_on_the_results": {"notes": ["Charges from +1 to −1 were calculated, in a supercell of 84 atoms whose images lie 9.8 Å apart. There, at one mean-value k-point, away from Γ, VASP relaxed ten defect structures with PBEsol, and then, with r²SCAN, the best at each charge that the defect held. A relaxation stops, often at its first step in the second functional, once it is predicted to gain under 4 meV more in the first or 8 meV in the second, and that gain is counted. One that runs out of steps may have up to 50 meV left. The size correction (after Kumagai and Oba) uses a static permittivity of 46 to 70 by axis. Of three sites it is on the one that is lowest at a charge of +1, by 0.30 and 0.32 eV in PBEsol. Its other charges were started only there, and on another site its levels may differ.", "Aligned by the mean electrostatic potential, HSE06's valence-band top lies 0.42 eV below r²SCAN's, and its conduction-band bottom 0.15 eV above r²SCAN's, whose gap is 1.41 eV with the supercell's settings. Unless it is said below, a deep level stays put while those edges move, so its depth changes by that edge's shift.", "The formation energies and levels are from single points in our DFT code with r²SCAN, at the same k-point, on the structures that VASP relaxed: the perfect cell's and the defect's at a charge of +1. The elements' energies are our DFT code's too, as the chemical potentials are. The structures, the spins, the orbitals that decide which states count and the band masses are VASP's. So are r²SCAN's own gap and band edges above.", "The level (+1/0) is shallow: no deeper state of its electron was found by a search that began in PBEsol, and a hydrogen-like model with a calculated band mass of 1.7 free-electron masses binds it by under 0.01 eV.", "At a charge of +1, it has 6 N at 1.98 to 2.35 Å, where Zr had 6 N at 2.10 to 2.38 Å.", "By these energies the crystal can't form from N₂ at 1000 K and 1 bar (−1.03 eV for N), so the growth that needs the least of that gas is taken, whether or not it is the best.", "Where Ta has a partly filled d or f shell, its levels are less sure, since r²SCAN misplaces such a shell. At a charge of −1 the extra electrons spread widely from each of the search's usual starting structures that settled in PBEsol, whose conduction band lies too low. So four distorted starting structures were relaxed again at a k-point where that band lies 0.35 eV higher. None gave a settled structure with those electrons localised in the gap. A DX centre isn't ruled out.", "With the Fermi level less than 1.62 eV above the valence-band top its energy is below zero, so it would form until it had pushed the Fermi level back."]}, "run_times": {"this_property": ["Our DFT code, r²SCAN single point, 3 runs: from 14 s (28 atoms, 32 k-points) to 84 s (84 atoms, 1 k-point, charged cell) on 4 vCPUs, summing to 2.2 min.", "Our DFT code, HSE06 single point with band energies (28 atoms, 48 k-points, bands at 1 k-point): 4.0 min on 16 vCPUs (AMD EPYC).", "Our DFT code, r²SCAN single point with band energies (28 atoms, 81 k-points, bands at 4 k-points): 9 s on 16 vCPUs (AMD EPYC).", "Our DFT code, r²SCAN DFPT Γ-point phonons, permittivity and Born charges with their ground state (28 atoms, 84 k-points, further k-points of its own for the field's response): 3.0 min on 16 vCPUs (AMD EPYC).", "pydefect, finite-size charge corrections, 9 runs: 2 to 3 s each on 4 vCPUs (AMD EPYC), summing to 22 s.", "Its runs, timed or not, include those on the perfect crystal, and any on an element, but not those behind its hull of competing phases."]}}